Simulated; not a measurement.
{"formula": "NiTaO4", "space_group": "I4_1md", "property": "Bader charges", "method": {"name": "r²SCAN+U (U = 2.4 eV on Ni), with Bader's analysis of the density", "program": "our DFT code", "known_error": "In our tests on over 100 crystals, our DFT code's and VASP's mean charges of an element differed by 0.01 e in the median, and by about 0.3 e at most, in perchlorates, where our DFT code's match a calculation with all the electrons."}, "notes": ["Sites are numbered by element in the order of the structure's list, and are given only where an element's atoms differ by 0.05 e or more.", "A Bader charge is not an oxidation state: in a salt it's usually smaller, and in an alloy it also counts how the atoms share the space.", "Our own script averages the atoms' charges, and gives any maximum of the density on a bond between two like atoms of a non-metal or metalloid to those atoms.", "The values leave out spin–orbit coupling.", "The remaining notes are on the crystal's structure and ground state.", "In our tests on oxides, the gap in r²SCAN with a U missed measured ones by 0.5 eV on average, and was about as often too wide as too narrow.", "r²SCAN+U can choose the wrong magnetic order, or give one to a crystal that really has none."], "structure": {"cell": {"a": 6.614, "c": 5.885}, "sites": [["Ni", "4a", 0, 0, 0], ["Ta", "4a", 0, 0, 0.4958], ["O", "8b", 0, 0.1905, 0.2457], ["O", "8b", 0, 0.1975, 0.7545]], "relaxed_in": "r²SCAN+U (U = 2.4 eV on Ni)", "starting_structure": "a calculated one from the Alexandria database"}, "values": {"mean_charges_e": {"Ni": 1.51, "Ta": 3.05, "O": -1.14}, "charges_of_unlike_sites_e": {"O1": -1.07, "O2": -1.21}, "mean_basin_volumes_Å3": {"Ni": 7.7, "Ta": 8.9, "O": 11.9}}, "ground_state": {"method": "r²SCAN+U", "program": "our DFT code", "energy_above_hull_meV_per_atom": 90, "magnetic_order": "ferromagnetic"}, "run_times": {"this_property": ["Our DFT code, r²SCAN+U single point with Bader charges (12 atoms, 384 k-points, spin-polarised): 80 s on 4 vCPUs (AMD EPYC)."]}}